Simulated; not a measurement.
{"material": "amorphous SiO₂/largely crystalline HfO₂ with an oxide layer of 75% Ca and 25% Mg", "family": "dipole layers between amorphous silica and largely crystalline hafnia", "design": {"dopant": "Ca", "codopant": "Mg", "share": 25}, "added_cations_1e14_per_cm2": {"Ca": 5.44, "Mg": 1.81}, "method": "Learned potentials made this structure. NEP89 quenched the two films, and PET-MAD relaxed them, and then, with every mass set to 25 u, melted the middle of the stack at 5000 K, held it at 3200 K for 4.5 ps, cooled it to 1400 K in 9 ps and then to 100 K, and relaxed it. r²SCAN at 500 eV (PAW, Γ point, dipole correction) then relaxed it for up to 12 steps, towards 0.12 eV/Å. Atoms tagged 0 stayed where the potentials put them, and those tagged 2 moved as one body. The undoped stacks' and crystalline oxides' values were calculated beforehand in the DFT code, with the same PAW files. A threshold shift is the vacuum step of a blank, which is the same stack with a layer of HfO₂, less this stack's.", "check_against_measurements": "This method missed its check: for six elements, differences between mean shifts were 0.32 V off, where 0.25 was allowed and predicting no change gives 0.44. That supports a large change's direction, and not its size. The other quantities are unchecked. No measured shift was compared for Ca.", "limits": "There is no silicon channel, gate metal or fixed charge, and the layer was put at the interface by hand. The potentials have no explicit long-range electrostatics. PET-MAD's energies favour large dipoles more than r²SCAN's do, so it probably exaggerates differences between layers. The slab's free faces can set its gap. The melt's height is fixed by an assumed volume for each oxide, which the added thickness mostly repeats.", "note": "This is one small glass. Its step scatters from glass to glass by 0.6 to 1.2 V, depending on the layer, so only the mean of many is a prediction. A state's shares are as the DFT code divides it among the atoms, and another division would give other shares.", "zero_of_the_shifts": "The blank only adds HfO₂ to HfO₂, which should shift nothing, yet its vacuum step lies 0.26 ± 0.05 V from that of the stack with no layer, for an unknown cause. So the zero of these shifts is unsure by about that much, and those from the blank were mostly more negative than the measured ones.", "threshold_shift_of_all_cells_V": {"mean": -0.756, "standard_error": 0.079, "cells": 127, "mean_from_the_stack_with_no_layer": -0.495}, "r2SCAN": {"vacuum_step_hafnia_less_silica_eV": 0.507, "slab_gap_eV": 3.483, "highest_filled_state_shares": {"O": 0.95, "Si": 0.0, "Hf": 0.05, "Mg": 0.0, "Ca": 0.0}, "lowest_empty_state_shares": {"O": 0.68, "Si": 0.23, "Hf": 0.01, "Mg": 0.05, "Ca": 0.03}, "threshold_shift_V": -1.533, "largest_force_left_eV_per_angstrom": 0.115, "dopants": {"Ca": {"effective_coordination_number": 5.67, "oxygen_bond_angstrom": 2.382, "share_of_its_oxygens_on_Si": 0.57, "share_of_its_oxygens_on_Hf": 0.67}, "Mg": {"effective_coordination_number": 3.82, "oxygen_bond_angstrom": 1.974, "share_of_its_oxygens_on_Si": 0.83, "share_of_its_oxygens_on_Hf": 0.33}}, "Si_O_Si_bridges": 40, "oxygens_on_one_Si": 16, "O_O_bonds": 0}, "structure_from_the_learned_potentials": {"cell_angstrom": [10.5, 10.5, 28.0], "elements": "O Si O Si O O O O O O Si O Si O O O O Si O Si O O O Si O O Si O O O O Si Si Si O O Si O Si O O O O O O O Si Si Si O Si O Si Si O Si O O O O Si O Si Si O O O O O O Si O O Hf O O O O O O O Hf O O Hf O O Hf Hf Hf Hf O O O O O Hf O O O O O Hf O Hf Hf Hf O Hf O Hf Hf O O O Hf O Hf Hf O O O O Hf O O O O O O Hf O O Hf O O Hf O O Hf Hf O O O O Mg Ca O Ca O O Ca O Ca Ca O Mg O Ca O", "tags": "1000110001011011010110111001100111110001110011100010011110000100000001001121121222111222111222112121122121211221121121122122122221122211211222111111111111111111", "positions_angstrom": [[1.161, 3.956, 9.341], [8.499, 0.38, 6.234], [6.005, 5.307, 7.826], [9.253, 5.872, 6.769], [7.032, 1.027, 13.707], [7.067, 3.627, 9.588], [2.183, 1.842, 8.014], [8.112, 10.235, 7.677], [0.698, 2.908, 6.094], [6.335, 9.105, 9.369], [9.8, 2.844, 6.941], [9.74, 5.52, 10.29], [1.018, 2.348, 9.031], [5.594, 0.103, 7.207], [1.654, 6.236, 10.915], [9.226, 10.211, 13.738], [1.512, 9.627, 7.683], [6.748, 8.504, 10.833], [10.091, 1.973, 8.278], [9.187, 6.925, 9.653], [4.459, 3.901, 9.713], [7.318, 10.379, 5.222], [6.743, 1.074, 9.48], [4.483, 3.49, 11.33], [7.628, 9.598, 11.762], [7.854, 5.862, 5.936], [1.434, 7.113, 5.92], [0.939, 1.415, 13.026], [2.56, 8.315, 9.697], [1.994, 0.681, 5.654], [9.397, 4.352, 7.307], [3.604, 6.886, 15.194], [1.528, 2.401, 11.902], [9.267, 6.135, 15.393], [4.457, 8.24, 15.65], [1.165, 8.735, 12.0], [5.011, 2.874, 6.019], [5.503, 6.865, 5.718], [4.252, 7.87, 5.726], [7.832, 7.323, 10.444], [2.186, 6.781, 15.905], [1.047, 1.607, 10.483], [9.069, 6.907, 8.032], [4.816, 9.271, 5.01], [10.355, 8.04, 9.938], [4.607, 4.81, 12.176], [7.107, 2.262, 10.525], [2.5, 8.381, 8.075], [2.096, 2.129, 6.41], [8.59, 2.023, 6.211], [1.308, 7.87, 10.688], [5.71, 4.23, 5.438], [5.738, 3.947, 8.702], [0.71, 4.901, 10.606], [5.809, 2.53, 11.556], [7.629, 10.031, 13.388], [8.414, 2.063, 11.415], [1.685, 7.072, 7.539], [0.053, 6.23, 5.801], [9.991, 10.393, 5.928], [1.025, 9.971, 6.153], [3.13, 2.624, 11.742], [6.66, 10.376, 8.389], [6.28, 5.552, 6.225], [3.852, 8.416, 7.193], [5.303, 1.534, 5.137], [3.381, 3.003, 5.985], [5.571, 2.79, 7.563], [1.128, 8.597, 5.325], [0.794, 3.882, 11.876], [5.718, 0.02, 5.584], [2.946, 6.941, 5.234], [3.115, 0.021, 17.019], [4.593, 9.185, 17.618], [6.41, 9.199, 21.17], [9.612, 5.453, 16.921], [6.128, 0.127, 16.953], [6.407, 3.952, 21.171], [9.908, 0.253, 16.976], [8.16, 3.626, 22.982], [8.159, 8.878, 22.983], [4.657, 5.067, 21.464], [8.708, 7.611, 15.684], [4.71, 5.587, 19.331], [5.79, 1.189, 15.281], [9.908, 9.201, 21.166], [1.166, 1.184, 22.929], [8.158, 10.315, 21.456], [8.322, 3.705, 16.822], [10.25, 1.03, 15.078], [4.867, 3.962, 16.812], [9.911, 1.226, 20.975], [4.66, 1.184, 22.929], [2.906, 3.954, 21.172], [8.205, 7.575, 19.025], [6.699, 9.018, 14.203], [4.66, 10.314, 21.457], [0.895, 0.1, 19.148], [1.157, 3.624, 22.99], [4.298, 0.218, 14.168], [7.854, 2.262, 18.123], [6.409, 6.477, 20.98], [2.908, 7.73, 22.561], [8.247, 5.06, 19.336], [2.908, 2.477, 22.556], [2.762, 0.874, 15.282], [9.909, 2.48, 22.557], [6.55, 2.991, 15.678], [9.735, 1.388, 18.762], [1.154, 8.877, 22.984], [1.158, 5.065, 21.464], [9.797, 6.403, 18.856], [1.12, 5.49, 19.301], [2.911, 1.23, 20.969], [6.042, 7.802, 17.686], [2.894, 6.186, 18.751], [4.654, 3.624, 22.985], [6.632, 6.295, 18.904], [1.278, 9.505, 17.558], [9.912, 3.949, 21.17], [8.152, 1.187, 22.927], [1.32, 2.206, 15.516], [1.165, 6.437, 22.933], [1.157, 10.317, 21.456], [8.138, 0.09, 19.299], [2.913, 6.48, 20.977], [2.907, 9.205, 21.174], [9.908, 6.476, 20.98], [8.16, 6.436, 22.935], [4.118, 2.358, 15.672], [6.276, 1.231, 18.876], [6.407, 1.227, 20.971], [4.66, 8.874, 22.983], [6.41, 7.728, 22.561], [9.089, 2.603, 15.22], [5.156, 2.712, 18.319], [9.909, 7.732, 22.559], [8.038, 5.15, 14.934], [3.419, 7.349, 13.59], [6.407, 2.479, 22.554], [8.161, 5.066, 21.462], [4.659, 6.434, 22.939], [10.165, 3.041, 17.768], [1.236, 9.934, 15.356], [4.907, 10.234, 19.294], [4.124, 6.586, 11.95], [1.022, 7.904, 14.155], [3.075, 4.676, 17.441], [9.998, 0.102, 11.55], [4.607, 5.62, 15.373], [0.054, 5.927, 14.491], [7.753, 3.277, 13.491], [5.471, 8.032, 11.709], [6.522, 6.912, 15.524], [8.276, 9.082, 17.453], [0.101, 7.994, 17.906], [4.798, 8.897, 13.647], [2.92, 8.173, 18.256], [1.163, 4.411, 16.24], [6.617, 5.042, 17.272]]}, "structure_after_r2SCAN": {"cell_angstrom": [10.5, 10.5, 28.0], "elements": "O Si O Si O O O O O O Si O Si O O O O Si O Si O O O Si O O Si O O O O Si Si Si O O Si O Si O O O O O O O Si Si Si O Si O Si Si O Si O O O O Si O Si Si O O O O O O Si O O Hf O O O O O O O Hf O O Hf O O Hf Hf Hf Hf O O O O O Hf O O O O O Hf O Hf Hf Hf O Hf O Hf Hf O O O Hf O Hf Hf O O O O Hf O O O O O O Hf O O Hf O O Hf O O Hf Hf O O O O Mg Ca O Ca O O Ca O Ca Ca O Mg O Ca O", "tags": "1000110001011011010110111001100111110001110011100010011110000100000001001121121222111222111222112121122121211221121121122122122221122211211222111111111111111111", "positions_angstrom": [[1.18, 3.968, 9.293], [8.499, 0.38, 6.234], [6.005, 5.307, 7.826], [9.253, 5.872, 6.769], [7.232, 1.039, 13.466], [7.108, 3.627, 9.513], [2.183, 1.842, 8.014], [8.112, 10.235, 7.677], [0.698, 2.908, 6.094], [6.369, 9.06, 9.295], [9.8, 2.844, 6.941], [9.789, 5.49, 10.293], [1.024, 2.365, 9.011], [5.594, 0.103, 7.207], [1.713, 6.217, 10.857], [9.391, 10.21, 13.523], [1.512, 9.627, 7.683], [6.821, 8.474, 10.751], [10.091, 1.973, 8.278], [9.235, 6.888, 9.649], [4.485, 3.908, 9.714], [7.318, 10.379, 5.222], [6.703, 1.07, 9.463], [4.592, 3.496, 11.328], [7.749, 9.584, 11.578], [7.854, 5.862, 5.936], [1.434, 7.113, 5.92], [1.175, 1.33, 12.934], [2.607, 8.305, 9.681], [1.994, 0.681, 5.654], [9.397, 4.352, 7.307], [3.726, 6.934, 14.966], [1.67, 2.378, 11.833], [9.49, 6.113, 14.969], [4.61, 8.283, 15.328], [1.208, 8.76, 11.935], [5.011, 2.874, 6.019], [5.503, 6.865, 5.718], [4.252, 7.87, 5.726], [7.862, 7.254, 10.4], [2.4, 6.831, 15.864], [1.147, 1.605, 10.433], [9.069, 6.907, 8.032], [4.816, 9.271, 5.01], [10.404, 8.004, 9.908], [4.719, 4.827, 12.147], [7.191, 2.264, 10.447], [2.5, 8.381, 8.075], [2.096, 2.129, 6.41], [8.59, 2.023, 6.211], [1.355, 7.843, 10.667], [5.71, 4.23, 5.438], [5.738, 3.947, 8.702], [0.766, 4.884, 10.594], [5.94, 2.569, 11.52], [7.796, 10.034, 13.204], [8.56, 2.074, 11.219], [1.685, 7.072, 7.539], [0.053, 6.23, 5.801], [9.991, 10.393, 5.928], [1.025, 9.971, 6.153], [3.264, 2.604, 11.71], [6.66, 10.376, 8.389], [6.28, 5.552, 6.225], [3.852, 8.416, 7.193], [5.303, 1.534, 5.137], [3.381, 3.003, 5.985], [5.571, 2.79, 7.563], [1.128, 8.597, 5.325], [0.909, 3.839, 11.83], [5.718, 0.02, 5.584], [2.946, 6.941, 5.234], [3.379, 0.081, 16.609], [4.82, 9.253, 17.253], [6.608, 9.24, 20.757], [9.743, 5.5, 16.532], [6.353, 0.187, 16.59], [6.605, 3.993, 20.758], [10.036, 0.303, 16.67], [8.358, 3.667, 22.569], [8.358, 8.918, 22.57], [4.856, 5.108, 21.052], [9.062, 7.653, 15.162], [4.888, 5.678, 18.879], [5.921, 1.255, 14.962], [10.106, 9.241, 20.754], [1.364, 1.225, 22.517], [8.356, 10.356, 21.044], [8.47, 3.769, 16.549], [10.392, 1.097, 14.86], [5.017, 4.0, 16.448], [10.11, 1.267, 20.563], [4.858, 1.225, 22.516], [3.104, 3.994, 20.759], [8.414, 7.615, 18.62], [6.847, 9.03, 13.996], [4.858, 10.355, 21.045], [1.118, 0.161, 18.78], [1.355, 3.665, 22.577], [4.473, 0.278, 13.8], [8.057, 2.331, 17.829], [6.607, 6.517, 20.567], [3.106, 7.771, 22.149], [8.435, 5.099, 18.899], [3.106, 2.518, 22.144], [2.902, 0.923, 14.888], [10.107, 2.521, 22.145], [6.73, 3.039, 15.331], [9.927, 1.434, 18.424], [1.352, 8.918, 22.571], [1.357, 5.106, 21.052], [9.999, 6.453, 18.457], [1.316, 5.532, 18.872], [3.109, 1.271, 20.557], [6.284, 7.868, 17.263], [3.062, 6.246, 18.281], [4.852, 3.665, 22.573], [6.82, 6.356, 18.498], [1.557, 9.538, 17.246], [10.11, 3.99, 20.758], [8.35, 1.228, 22.514], [1.478, 2.22, 15.314], [1.363, 6.478, 22.521], [1.355, 10.357, 21.044], [8.334, 0.117, 18.903], [3.111, 6.521, 20.564], [3.105, 9.246, 20.762], [10.106, 6.517, 20.567], [8.358, 6.477, 22.522], [4.261, 2.434, 15.266], [6.478, 1.271, 18.499], [6.605, 1.268, 20.558], [4.858, 8.915, 22.57], [6.608, 7.769, 22.149], [9.279, 2.698, 14.932], [5.363, 2.745, 17.927], [10.107, 7.773, 22.146], [8.209, 5.234, 14.484], [3.39, 7.381, 13.396], [6.605, 2.52, 22.142], [8.359, 5.107, 21.049], [4.857, 6.474, 22.526], [10.344, 3.113, 17.461], [1.408, 9.973, 15.115], [5.109, 10.286, 18.916], [4.175, 6.572, 11.852], [1.036, 7.95, 14.093], [3.243, 4.628, 17.094], [10.15, 0.03, 11.408], [4.76, 5.69, 15.06], [0.331, 5.833, 14.163], [7.908, 3.334, 13.261], [5.541, 8.006, 11.615], [6.729, 6.929, 15.149], [8.48, 9.117, 17.058], [0.33, 8.045, 17.523], [4.906, 8.93, 13.421], [3.162, 8.292, 17.956], [1.285, 4.337, 16.045], [6.795, 5.106, 16.864]]}, "run_times": ["melt and quench of 2 cells with the learned potential PET-MAD, 64 runs (160 atoms): 1,933 to 5,438 s each on 4 vCPUs (AMD EPYC, Intel Xeon).", "r²SCAN relaxation, 127 runs (160 atoms): 93 to 488 s each on 16 vCPUs (AMD EPYC, Intel Xeon).", "HSE06 single point, 4 runs (160 atoms): 426 to 916 s each on 16 vCPUs (AMD EPYC, Intel Xeon)."]}